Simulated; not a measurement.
{"formula": "Ba2MgSi2O7", "space_group": "C2/c", "property": "Seebeck coefficient against doping and temperature", "of": {"carriers": "electrons"}, "method": {"name": "Boltzmann equation at a constant relaxation time, on HSE06's bands with spin–orbit coupling, as our own script fitted them to its levels and r²SCAN's", "program": "The DFT code and BoltzTraP2 26.3.1", "known_error": "In our only tests with gaps over 1 eV in r²SCAN, on three oxides and TiCoSb, whose gaps reach 2.2 eV, it fell short of all 14 measured coefficients, typically by a third."}, "notes": ["BoltzTraP2 interpolated the bands from 140 k-points that symmetry leaves distinct, and misses further points near the edges by about 1 meV.", "Each mass is that of one parabolic band with as many electrons and the same conductivity or Seebeck coefficient.", "The values without an axis are for grains of all orientations side by side. In so low a symmetry the axes are the conductivity's principal ones, which are found anew at each doping and temperature.", "While one sign of carrier conducts, the coefficient depends on how the relaxation time changes with energy, and not on its length. The second set of values has scattering in proportion to the density of states, which in doped crystals missed measurements by more, nearly always falling short, and sometimes had the wrong sign.", "The highest power factor is sought among the dopings of 10¹⁷ to 10²¹ per cm³ that give the coefficient the carriers' own sign, and leave the Fermi level within 0.5 eV of the gap.", "Doping only moves the Fermi level in the static crystal's bands, which is crude at 10²¹ per cm³. Phonon drag and polarons are left out, and whether the crystal can be so doped or so heated isn't calculated.", "The remaining notes are on the crystal's structure and ground state.", "The gap in r²SCAN is typically 20 to 30% too narrow, by our tests."], "caution": "Some of these results are doubtful; see the notes after them.", "values": {"net_doping_per_cm3": [1e+18, 1e+19, 1e+20, 1e+21], "seebeck_coefficient_microvolt_per_K": {"300 K": [-390, -200, -62, null], "600 K": [-480, -285, -115, null], "900 K": [-534, -337, -155, null]}, "seebeck_coefficient_with_scattering_by_density_of_states_microvolt_per_K": {"300 K": [-340, -157, -37, null], "600 K": [-429, -236, -74, null], "900 K": [-480, -284, -106, null]}, "seebeck_coefficient_by_axis_microvolt_per_K": {"best conducting": {"300 K": [-391, -201, -63, null], "600 K": [-483, -288, -119, null], "900 K": [-539, -343, -162, null]}, "second": {"300 K": [-390, -200, -62, null], "600 K": [-480, -285, -114, null], "900 K": [-534, -337, -155, null]}, "third": {"300 K": [-389, -200, -61, null], "600 K": [-478, -282, -110, null], "900 K": [-527, -330, -146, null]}}, "conductivity_over_relaxation_time_1e18_per_ohm_m_s": {"300 K": [0.062, 0.61, 5.7, null], "600 K": [0.059, 0.59, 5.5, null], "900 K": [0.056, 0.56, 5.3, null]}, "conductivity_over_relaxation_time_by_axis_1e18_per_ohm_m_s": {"best conducting": {"300 K": [0.069, 0.68, 6.5, null], "600 K": [0.067, 0.66, 6.4, null], "900 K": [0.064, 0.64, 6.2, null]}, "second": {"300 K": [0.06, 0.59, 5.5, null], "600 K": [0.057, 0.57, 5.3, null], "900 K": [0.054, 0.54, 5.1, null]}, "third": {"300 K": [0.057, 0.56, 5.1, null], "600 K": [0.053, 0.53, 4.9, null], "900 K": [0.05, 0.49, 4.5, null]}}, "fermi_level_above_the_conduction_band_bottom_eV": {"300 K": [-0.05, 0.02, 0.16, null], "600 K": [-0.16, -0.03, 0.15, null], "900 K": [-0.29, -0.11, 0.12, null]}, "conductivity_mass_in_electron_masses": {"300 K": [0.46, 0.46, 0.49, null], "600 K": [0.48, 0.48, 0.51, null], "900 K": [0.5, 0.51, 0.54, null]}, "seebeck_mass_in_electron_masses": {"300 K": [0.45, 0.45, 0.46, null], "600 K": [0.45, 0.45, 0.46, null], "900 K": [0.46, 0.46, 0.46, null]}, "highest_power_factor_over_relaxation_time_1e10_W_per_m_K2_s": {"300 K": 2.8, "600 K": 7.4, "900 K": 13}, "doping_at_that_power_factor_per_cm3": {"300 K": 3e+19, "600 K": 7e+19, "900 K": 1e+20}, "seebeck_coefficient_at_that_power_factor_microvolt_per_K": {"300 K": -130, "600 K": -139, "900 K": -147}, "gap_of_these_bands_eV": 6.25}, "structure": {"cell": {"a": 8.429, "b": 10.739, "c": 8.463, "beta": 110.77}, "sites": [["Ba", "8f", 0.2264, 0.0437, 0.4742], ["Mg", "4e", 0, 0.7417, 0.25], ["Si", "8f", 0.1145, 0.2835, 0.1367], ["O", "4e", 0, 0.3343, 0.25], ["O", "8f", 0.0291, 0.3523, 0.9551], ["O", "8f", 0.1105, 0.1337, 0.132], ["O", "8f", 0.1983, 0.1567, 0.7673]], "relaxed_in": "r²SCAN", "starting_structure": "a calculated one from the Materials Project"}, "ground_state": {"method": "r²SCAN", "program": "dft", "energy_above_hull_meV_per_atom": 0, "magnetic_order": "none"}, "notes_on_the_results": {"notes": ["The bands are r²SCAN's, corrected by a fit to HSE06's own levels at 36 k-points. Near the edges the fit misses a point that is left out of it by about 2 meV, on average.", "The bands have a gap of 6.25 eV, against a gap of 5.23 eV in r²SCAN with spin–orbit coupling.", "Within 0.3 eV of their bottom, the conduction bands have minima at Γ (one valley).", "A null Seebeck coefficient at one doping is where the Fermi level would lie over 0.5 eV beyond the gap, which wasn't calculated."]}, "run_times": {"this_property": ["r²SCAN+SOC single point with band energies, 5 runs (24 atoms, 30 k-points): from 18 s (bands at 6 k-points) to 88 s (bands at 92 k-points) on 16 vCPUs (AMD EPYC), summing to 3.4 min.", "Gaussian-process model of a hybrid's correction to the bands, 3 runs: 1 to 3 s each on 4 vCPUs (AMD EPYC), summing to 6 s.", "HSE06+SOC single point with band energies, 3 runs (24 atoms, 12 k-points, light settings): from 70 s (bands at 9 k-points) to 84 s (bands at 12 k-points) on 32 vCPUs (AMD EPYC), summing to 3.8 min.", "BoltzTraP2, band interpolation and Boltzmann transport (24 atoms, 18 bands, 140 irreducible k-points): 6 s on 4 vCPUs (AMD EPYC).", "BoltzTraP2, band interpolation and search for valleys (24 atoms, 18 bands, 140 irreducible k-points): 3 s on 4 vCPUs (AMD EPYC).", "Together these used 2.9 vCPU-hours."]}}